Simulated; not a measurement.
{"film": "amorphous In–Zn oxide (In:Zn = 1:1)", "defect": "two H in an oxygen vacancy", "method": "Plane-wave PAW DFT in VASP 6.6.1, with the potentials In_d, Ga_d_GW, Zn, O and H, at 450 eV, in a periodic amorphous cell of about 72 metal atoms, made self-consistent at the one k-point (¼, ¼, ¼). Each run begins with a rough one in PBEsol, which in a charged cell gives a BRMIX warning, as it starts from neutral atoms. Every run is a single point at a structure that r²SCAN relaxed in our DFT code, in a cell that a learned potential had quenched. A defect's structure is a minimum from a search about one site. It needn't be the lowest there, nor its charge the stable one. The cell has one defect for about 100 O, and a uniform background cancels any charge. Its O are matched to the perfect film's by the least movement, which also names any vacant site, and a distance from the defect is from the nearest of that site and its H. r²SCAN and LAK are meta-GGAs, and HSE06 is a screened hybrid. A shift is a core electron's binding energy, as XPS sees it, less its element's mean in the perfect cell. An initial-state shift has no hole, and is that of the depth of r²SCAN's 1s level, for the metals too. A shift with the hole comes from the cost in total energy of taking an electron from one atom's O 1s, In 3d, Ga 2p or Zn 2p shell and out of the cell, while the valence electrons relax, without spin, and the atoms and the other core electrons are held. That cost less the 1s level's depth is set against its mean over eight O, or two atoms of that metal, drawn at random from the perfect cell, and the difference is added to the initial-state shift. A defect's cell is aligned with the perfect one on the levels of the half of the atoms that lie furthest from the defect. The atoms described are any hydroxyl's O, the nearest metal to any H on metal and, where electrons are trapped, the nearby metal or pair of metals whose spheres gain most s electrons in r²SCAN. Beside an H, those must also match the metals that hold the electrons in our DFT code. If that leaves no O or no metal, the most changed one is added, which is that within 4 Å whose 1s level the defect moves most, up or down. In, Ga and Zn count as bonded to O within 2.65, 2.35 and 2.5 Å, and to H within 2.45, 2.2 and 2.25, and H to O within 1.3.", "film's_making": "The film is modelled by 7 cubic, periodic and stoichiometric cells of 162 atoms, with no surface and no hydrogen of their own. A learned potential cooled each from a melt, at 10 K/ps from 1,900 to 700 K, at no pressure. 5 more of this film's cells were dropped for beginning to crystallise. r²SCAN relaxed the cells to zero pressure, though a cube keeps a shear stress of about 1 GPa, and aged them: it put a vacancy (neutral, and +2) or a proton at each O, or a hydride beside each metal atom, relaxed, undid that and relaxed again, and kept any form that was over 0.04 eV lower with no O–O or metal–metal bond. A wider search can still find lower ones. A sputtered or ALD film isn't made so, and its structure may differ.", "known_errors": "An initial-state shift can have the wrong sign beside a defect: in our first 450 or so defects, r²SCAN's hole added 0.4 to 1.0 eV at a hydroxyl, and took 0.3 to 1.0 eV from a metal with trapped electrons, 0.2 ± 0.1 from a hydride's metal and 0.1 ± 0.2 from an O beside a vacancy. Beside a charged defect that was alone, with no free carriers, the shifts would be roughly 0.2 eV higher for each positive charge and lower for each negative one, which can be 100% of them, and that isn't added. The few drawn atoms leave the zero of the shifts with a hole unsure by about 0.04 eV, or 8% of a shift of 0.5 eV. In five defects' cells, a cutoff of 600 eV or four k-points moved r²SCAN's shifts by at most 0.01 eV, or 2% of their mean size. Between gases, such shifts were within about 5% of those of PySCF with all electrons, though each metal had only two or three gases. No larger cell was tried, and no second code has repeated a film.", "lab_check": "Against hydroxyls' measured O 1s shifts in eight crystalline hydroxides and oxyhydroxides, r²SCAN's were 14% (0.16 eV) off on average, mostly too small, which passes our bar of 25%. LAK's and HSE06's were 12% off. In amorphous InGaZnO₄, ZnGa₂O₄ and ZnAl₂O₄, seven separations of O 1s from a metal's line, less the same in that metal's own oxide, were 92% (0.23 eV) off in r²SCAN, which misses that bar, though the sources themselves scatter by 0.1 to 0.3 eV. The shifts of metal–metal bonds in GaSe and InSe had the right sign and were 33% too small, but are too few for a test. No shift at a vacancy or a hydride was checked.", "series": "XPS shifts: pairs of H in oxygen vacancies in amorphous In–Zn oxide (In:Zn = 1:1)", "cell": {"name": "cell 2, site 135", "atoms_with_no_defect": "In36 Zn36 O90", "side_Å": 12.77, "film's_density_g/cm³": 6.32}, "charge": "+2", "hydrogen_is": "one H on metal and a hydroxyl", "metals_about_the_vacant_site_in_the_perfect_film": "In4", "atoms_within_4_Å_of_the_defect_or_described_below,_by_their_numbers_in_this_cell,_xyz_in_Å": "the vacant site: -0.09 0.03 0.03; H 161: 0.00 0.00 0.00; H 162: 4.01 0.21 -0.86; O 130: 3.11 0.45 -1.16; In 6: 1.72 0.51 0.42; In 34: -0.57 -0.92 -1.87; O 88: 5.77 0.62 -2.21; O 109: 5.57 -0.14 0.74; In 5: -0.49 -1.56 1.69; In 4: -1.14 2.11 -0.18; O 77: -1.29 -2.13 -0.27; O 80: 1.70 -1.66 0.95; O 74: -1.69 1.27 1.61; O 149: -1.40 0.97 -2.02; Zn 38: 2.50 -0.49 -2.88; O 139: 0.96 2.43 -0.31; Zn 71: 4.47 1.97 -2.81; Zn 65: 4.45 0.61 2.08; Zn 51: 5.85 -1.23 -2.83; In 23: -5.81 0.92 -0.48; O 137: 1.24 -1.85 -2.21; O 89: 3.98 -1.39 -3.66; Zn 57: 1.84 -2.78 -0.64; O 132: 2.37 0.90 2.27; Zn 47: 1.48 2.33 -2.17; O 117: 0.24 -0.77 3.54; O 81: 1.15 0.81 -3.47; O 152: -2.54 -1.49 2.44; O 102: 3.02 3.29 -2.82; O 122: 5.02 3.87 -0.45; Zn 68: -6.31 -1.70 1.54; In 0: -3.47 -2.06 0.00", "atoms": [{"line": "O 1s of atom 130", "is": "a hydroxyl's O", "neighbours_(and_how_many_O_each_metal_has)": "Zn at 2.05 Å (4 O), In at 2.11 Å (4 O); H at 0.977 Å", "from_the_defect_Å": 0.98, "in_the_perfect_film": "Zn at 1.97 Å (4 O), In at 2.07 Å (5 O), Zn at 2.10 Å (5 O), Zn at 2.11 Å (5 O)", "moved_from_there_Å": 0.53, "initial-state_shift_in_r²SCAN_eV": 1.05, "of_which_the_change_from_the_perfect_film_eV": 1.05, "shift_with_the_hole_eV": {"r²SCAN": 1.88, "LAK": 2.03, "HSE06": 1.92}}, {"line": "In 3d of atom 6", "is": "the nearest metal to an H on metal", "neighbours": "O at 2.00, 2.11, 2.20 and 2.23 Å; H at 1.84 Å; nearest metal Zn at 3.17 Å", "from_the_defect_Å": 1.84, "in_the_perfect_film": "O at 2.01, 2.07, 2.10, 2.24 and 2.35 Å; nearest metal Zn at 2.99 Å", "moved_from_there_Å": 0.23, "initial-state_shift_in_r²SCAN_eV": 0.44, "of_which_the_change_from_the_perfect_film_eV": 0.38, "shift_with_the_hole_eV": {"r²SCAN": 0.32, "LAK": 0.32, "HSE06": 0.34}}], "other_atoms_within_4_Å": {"columns": "the atom (and its neighbours), its distance from the defect in Å, its initial-state shift in r²SCAN, and the change in that from the perfect film, in eV", "rows": ["In 34 (4 O and 1 H, was 5 O) 2.16 0.45 0.34", "O 88 (In2Zn2) 2.25 0.09 -0.14", "O 109 (InZn2) 2.26 -0.21 -0.06", "In 5 (5 O and 1 H, was 6 O) 2.33 0.46 0.26", "In 4 (5 O and 1 H, was 5 O) 2.35 0.11 0.31", "O 77 (In4) 2.48 0.43 0.27", "O 80 (In2Zn2) 2.56 0.43 0.30", "O 74 (In3) 2.57 -0.11 0.32", "O 149 (In3Zn) 2.60 0.43 0.19", "Zn 38 (4 O) 2.61 0.19 0.23", "O 139 (In3Zn) 2.63 0.30 0.35", "Zn 71 (4 O, was 5 O) 2.66 0.38 0.16", "Zn 65 (4 O) 3.00 0.17 0.01", "Zn 51 (4 O) 3.06 0.27 0.00", "In 23 (5 O, was 4 O) 3.06 -0.03 -0.09", "O 137 (InZn3) 3.14 0.20 0.12", "O 89 (InZn3) 3.22 0.06 0.09", "Zn 57 (4 O) 3.40 0.18 0.13", "O 132 (In3Zn) 3.40 -0.15 0.06", "Zn 47 (4 O, was 5 O) 3.51 0.00 0.23", "O 117 (In2Zn2) 3.62 -0.01 0.23", "O 81 (In2Zn2) 3.75 0.03 0.33", "O 152 (In2Zn) 3.76 0.08 0.03", "O 102 (InZn3) 3.78 -0.16 0.26", "O 122 (InZn2) 3.82 -0.66 -0.14", "Zn 68 (4 O) 3.93 -0.16 -0.03", "In 0 (5 O) 3.97 -0.04 -0.11"]}, "initial-state_shifts_in_r²SCAN_of_the_cell's_88_O_other_than_a_hydroxyl's": {"mean_change_from_the_perfect_film_of_the_15_within_4_Å_eV": 0.15, "greatest_eV": {"here": 0.59, "at_the_same_sites_in_the_perfect_film": 0.64}, "number_over_+0.8_eV": {"here": 0, "at_the_same_sites_in_the_perfect_film": 0}}, "rough_addition_to_the_shifts_beside_the_defect_if_it_were_alone,_with_no_background_or_free_carriers,_as_a_point_charge_in_the_film's_calculated_static_permittivity_eV": 0.36, "mean_seconds_for_one_hole_on_16_vCPUs,_with_the_last_two_starting_from_r²SCAN's_orbitals": {"the start in PBEsol": 408, "r²SCAN": 742, "LAK": 880, "HSE06": 3014}, "run_times": ["r²SCAN ground state, with core levels and field gradients, in VASP, 2 runs (162 to 163 atoms): 795 to 1,083 s each on 16 vCPUs (AMD EPYC, Intel Xeon).", "single points with a core hole in r²SCAN, then LAK, then HSE06, in VASP, 2 runs (163 atoms): 4,831 to 5,260 s each on 16 vCPUs (AMD EPYC).", "LAK ground state, with core levels and field gradients, in VASP (163 atoms): 572 s on 16 vCPUs (Intel Xeon).", "HSE06 ground state, with core levels and field gradients, in VASP (163 atoms): 4,070 s on 16 vCPUs (AMD EPYC)."]}